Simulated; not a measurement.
{"formula": "SbPS4", "space_group": "P-1", "property": "point defect", "of": {"defect": "Te on Sb's site", "site": ["Sb", "2i", 0.1436, 0.9837, 0.342]}, "method": {"name": "r²SCAN+rVV10 supercell at one k-point, searched from several starting structures in PBEsol, corrected for its size, and set against HSE06's band edges", "program": "VASP 6.6.1, with our DFT code for the band edges and the permittivity, and pydefect 0.10.1 for the correction", "known_error": "Twenty donors' levels were 0.15 eV from measured ones on average, but the seven deeper than 0.1 eV were 0.4 off and the worst 1.4; formation energies were 0.5 eV off for Schottky and Frenkel pairs, nearly all in halides, and a like calculation of neutral oxygen vacancies was 0.8 eV off."}, "notes": ["The remaining notes are on the crystal's structure and ground state.", "The gap in r²SCAN+rVV10 is typically 20 to 30% too narrow, by our tests."], "caution": "Some of these results are doubtful; see the notes after them.", "values": {"host_band_gap_eV": 2.75, "stable_charges": [1, 0, -1], "transition_levels": [{"charges": "+1/0", "above_valence_band_eV": 1.27, "below_conduction_band_eV": 1.48}, {"charges": "0/-1", "above_valence_band_eV": 1.33, "below_conduction_band_eV": 1.41}], "formation_energy_with_fermi_level_at_valence_band_top_eV": {"+1": -0.81, "0": 0.46, "-1": 1.79}, "formation_energy_with_fermi_level_in_mid_gap_eV": 0.42, "growth_for_these_energies": {"favours_the_defect": "most", "chemical_potentials_from_elements_at_0_K_eV": {"Te": 0.0, "Sb": -1.12}, "in_equilibrium_with": ["elemental S", "elemental Te", "solid P₂S₇ from the Materials Project"]}, "unpaired_electrons": {"+1": 0, "0": 1, "-1": 0}, "capture_of_a_carrier": {"charge_before": 0, "captures": "electron", "zero_phonon_line_eV": 1.41, "relaxation_energy_eV": 0.71, "mean_phonon_energy_meV": 29, "huang_rhys_factor": 24.9, "classical_barrier_to_nonradiative_capture_eV": 0.17, "emission_peak_if_radiative_eV": 0.7, "emission_width_at_300_K_eV": 0.47}}, "structure": {"cell": {"a": 6.322, "b": 13.014, "c": 22.477, "alpha": 89.91, "beta": 90.07, "gamma": 93.39}, "sites": [["Sb", "2i", 0.085, 0.4965, 0.3203], ["Sb", "2i", 0.1194, 0.773, 0.0878], ["Sb", "2i", 0.1436, 0.9837, 0.342], ["Sb", "2i", 0.3522, 0.9945, 0.8212], ["Sb", "2i", 0.385, 0.2706, 0.5869], ["Sb", "2i", 0.4142, 0.4834, 0.8418], ["P", "2i", 0.066, 0.4323, 0.1751], ["P", "2i", 0.114, 0.7965, 0.4467], ["P", "2i", 0.1411, 0.023, 0.1287], ["P", "2i", 0.3572, 0.9337, 0.6752], ["P", "2i", 0.3999, 0.2946, 0.9451], ["P", "2i", 0.4267, 0.5197, 0.6295], ["S", "2i", 0.0066, 0.5787, 0.1997], ["S", "2i", 0.0317, 0.76, 0.3612], ["S", "2i", 0.0502, 0.9126, 0.1895], ["S", "2i", 0.1194, 0.9032, 0.8997], ["S", "2i", 0.1548, 0.1983, 0.5022], ["S", "2i", 0.1578, 0.9253, 0.6037], ["S", "2i", 0.189, 0.1911, 0.9845], ["S", "2i", 0.2133, 0.6468, 0.8476], ["S", "2i", 0.2424, 0.6308, 0.6615], ["S", "2i", 0.1953, 0.8671, 0.7469], ["S", "2i", 0.2645, 0.4458, 0.5601], ["S", "2i", 0.2671, 0.4364, 0.943], ["S", "2i", 0.211, 0.3665, 0.2474], ["S", "2i", 0.282, 0.938, 0.4431], ["S", "2i", 0.2838, 0.9471, 0.0599], ["S", "2i", 0.2626, 0.424, 0.1036], ["S", "2i", 0.301, 0.6949, 0.4873], ["S", "2i", 0.2962, 0.4068, 0.3998], ["S", "2i", 0.3539, 0.1345, 0.1595], ["S", "2i", 0.3331, 0.7017, 0.0025], ["S", "2i", 0.3852, 0.1469, 0.348], ["S", "2i", 0.4526, 0.0795, 0.7004], ["S", "2i", 0.4726, 0.2599, 0.8594], ["S", "2i", 0.4906, 0.409, 0.6901]], "relaxed_in": "r²SCAN+rVV10", "starting_structure": "a measured one from the Crystallography Open Database"}, "ground_state": {"method": "r²SCAN+rVV10", "program": "our DFT code", "energy_above_hull_meV_per_atom": 0, "magnetic_order": "none"}, "notes_on_the_results": {"notes": ["Charges from +1 to −1 were calculated, in a supercell of 144 atoms whose images lie 12.6 Å apart. There, at one mean-value k-point, away from Γ, VASP relaxed 14 defect structures with PBEsol, and then, with r²SCAN+rVV10, the best at each charge that the defect held. A relaxation stops, often at its first step in the second functional, once it is predicted to gain under 4 meV more in the first or 8 meV in the second, and that gain is counted. One that runs out of steps may have up to 50 meV left. The size correction (after Kumagai and Oba) uses a static permittivity of 7 to 22 by axis. Of three sites it is on the one that is lowest at a charge of +1, by 0.01 and 0.01 eV in PBEsol. Its other charges were started only there, and on another site its levels may differ. Of the six sites that Sb has, only three were calculated.", "Aligned by the mean electrostatic potential, HSE06's valence-band top lies 0.31 eV below r²SCAN+rVV10's, and its conduction-band bottom 0.25 eV above r²SCAN+rVV10's, whose gap is 2.19 eV with the supercell's settings. These values leave out spin–orbit coupling, which narrows the ground state's gap by 0.04 eV. Unless it is said below, a deep level stays put while those edges move, so its depth changes by that edge's shift.", "At a charge of +1, it has 5 S at 2.45 to 2.86 Å, where Sb had 5 S at 2.52 to 2.99 Å. At a charge of 0, with one unpaired electron and 81% of the atoms' spin on one Te and one S, it has 5 S at 2.53 to 2.99 Å, where Sb had 5 S at 2.52 to 2.99 Å. At a charge of −1, it has 4 S at 2.48 to 2.93 Å, where Sb had 5 S at 2.52 to 2.99 Å (of which 1 S is now 3.49 Å away), and one S atom has moved 1.2 Å away from the defect's site.", "At a charge of 0 the defect can capture an electron from the conduction-band bottom, which frees 1.41 eV. The atoms then move, by 6.1 amu^½ Å in mass-weighted distance, and give 0.71 eV to phonons, so the emission peaks at 0.70 eV. Of that relaxation, 0.11 eV is the correction for the cell's size, mostly for the ions' polarisation beyond it. The motion and its forces are only those within the cell. By the forces that set off that motion, the phonons' mean energy is 29 meV, and so the Huang–Rhys factor is 25. That makes the band 0.34 eV wide at half its height in the cold, and 0.47 eV at 300 K. The two states' parabolas cross 0.17 eV up, which is the classical barrier to capture without light. Any error in HSE06's gap passes into these energies. Stiff modes rule the phonons' mean energy, so the Huang–Rhys factor is a lower bound. The electron is taken from its band's edge, though by this method it first traps itself in this crystal, by 0.27 eV, which would lower the zero-phonon line by as much. In our tests in GaN, this method's emission peaks were 0.15 to 0.9 eV too low.", "With the Fermi level less than 0.81 eV above the valence-band top, or less than 0.95 eV below the conduction-band bottom, its energy is below zero, so it would form until it had pushed the Fermi level back.", "The charge 0 is stable by only 0.03 eV, which is within this method's error, so it may not be stable at all. Only the nearest neighbours are listed, so longer bonds may be left out. HSE06 often makes so wide a gap too narrow, by a few tenths of an eV or, in the widest, by over 2 eV, so levels may lie further from one edge or both than is given, and one just inside the true gap may be missed. The edges' error also passes into the formation energies of charged states, and of those with a shallow or localised carrier."]}, "run_times": {"this_property": ["Our DFT code, r²SCAN single point, 2 runs (72 atoms): 3 s (6 k-points) and 3 s (24 k-points) on one H100 GPU.", "Our DFT code, r²SCAN single point with band energies, 3 runs (72 atoms, 6 k-points): from 24 s (bands at 14 k-points) to 55 s (bands at 32 k-points) on 16 vCPUs (AMD EPYC), summing to 2.2 min.", "Our DFT code, r²SCAN single point with band energies (72 atoms, 12 k-points, bands at 4 k-points): 4 s on one H100 GPU.", "Our DFT code, HSE06 single point (72 atoms, 4 k-points): 5.5 min on 32 vCPUs (AMD EPYC).", "Our DFT code, r²SCAN DFPT Γ-point phonons, permittivity and Born charges with their ground state (72 atoms, 8 k-points, further k-points of its own for the field's response): 53 min on 16 vCPUs (Intel Xeon).", "pydefect, finite-size charge corrections, 15 runs: 3 to 4 s each on 4 vCPUs (AMD EPYC), summing to 52 s.", "Its runs, timed or not, include those on the perfect crystal, and any on an element, but not those behind its hull of competing phases."]}}